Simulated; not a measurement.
{"formula": "Ta2MnAl3", "space_group": "R-3m", "property": "orbital make-up of the electronic states", "method": {"name": "r²SCAN, with Löwdin's projections of the states", "program": "our DFT code", "known_error": "In our tests on 61 crystals, our DFT code and VASP agreed within 0.05 eV on a centre and 1 point on a share nine times in ten, but another choice of orbitals often changes a share by 10 to 60% of itself, and typically moves a centre by 0.1 eV, or by 0.3 for an early metal's d and 0.7 for a metal's p."}, "notes": ["Our DFT code projects the states on free atoms' orbitals, made orthogonal by Löwdin's method, and our own script averages over energy, so counts and shares are approximate.", "A shell's centre is the mean energy of the middle 80% of its filled states, over all its element's atoms, and its marks are the means around their 10% and 90% points. Its count includes its share of the bonds, so a formally empty shell has one too.", "Energies are from the Fermi level, and states are counted down to −12 eV, or −17 for Ta 5d and Al 3p. A shell may have gaps between its marks, so its centre is a mean and needn't be a level. Weight in a distant band can pull a mark far out, and the centre too.", "Densities of states are of both spins, and are converged to about 5%, except beside narrow peaks and in dips. Those at the Fermi level are averaged over about 0.1 eV, so beside a steep edge they take in its tail.", "The rest of the states lies in shells that aren't named, such as most elements' outer s, or in no orbital, as between the atoms. Most metals' empty p shells aren't projected on, so their neighbours' counts and shares take in part of that weight.", "These states are calculated without spin–orbit coupling, which would split Ta 5d.", "The remaining notes are on the crystal's structure and ground state.", "r²SCAN can give a metal moments that are too large, or that the real one lacks, and can choose the wrong order."], "caution": "The crystal's structure or ground state is in some doubt; see the notes after the results.", "structure": {"cell": {"a": 5.083, "c": 12.246}, "sites": [["Ta", "6c", 0, 0, 0.3752], ["Mn", "3a", 0, 0, 0], ["Al", "9d", 0.5, 0, 0.5]], "relaxed_in": "r²SCAN", "starting_structure": "a calculated one from the Alexandria database"}, "values": {"filled_shells": {"Ta 5d": {"electrons_per_atom": 4.1, "centre_eV": -1.99, "lower_mark_eV": -4.9, "upper_mark_eV": -0.5}, "Mn 3d": {"electrons_per_atom": 5.8, "centre_eV": -2.45, "lower_mark_eV": -4.1, "upper_mark_eV": -0.7}, "Al 3p": {"electrons_per_atom": 2.4, "centre_eV": -3.85, "lower_mark_eV": -7.7, "upper_mark_eV": -1.2}}, "states_at_the_fermi_level_per_eV_per_atom": 0.5, "mean_states_per_eV_per_atom_in_ranges_from_the_fermi_level": {"−1.5 to 0 eV": 0.72, "−0.3 to 0 eV": 0.45, "0 to 0.3 eV": 0.51, "0 to 1.5 eV": 0.51}, "shares_at_the_fermi_level_percent": {"Ta 5d": 47, "Mn 3d": 31, "Al 3p": 13, "the rest": 9}, "states_at_the_fermi_level_per_eV_per_atom_of_its_element": {"Ta 5d": 0.7, "Mn 3d": 0.92, "Al 3p": 0.13}}, "ground_state": {"method": "r²SCAN", "program": "our DFT code", "energy_above_hull_meV_per_atom": 0, "magnetic_order": "antiferromagnetic"}, "notes_on_the_results": {"notes": ["Within 1.5 eV of the Fermi level the density of states, per eV and atom and averaged over about 0.1 eV, is highest (0.97) at −1.00 eV. Within 1.5 eV of the Fermi level it is lowest (0.31) at +0.70 eV.", "The remaining notes are on the crystal's structure and ground state.", "In its magnetic order, a distortion shifts atoms by up to 0.01 Å, which is averaged out in the structure that is given."]}, "run_times": {"this_property": ["Our DFT code, r²SCAN single point with density of states (24 atoms, 140 k-points, 819-point k-mesh for the density of states, spin-polarised): 3.7 min on 16 vCPUs (AMD EPYC)."]}}